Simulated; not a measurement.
{"series": "The A step (close-packed, with a square microfacet) on N-ended TiN(111)", "what_changes": "the terraces' width", "about": "These values are gathered from the members' own records, and the series may have further members that aren't given here. A pair of members is compared in the methods that have both. The methods disagree on it if two put it in opposite orders, each by more than any stated margin, and it's otherwise too close to tell if one is within that margin. Signs are counted likewise. A percentage is null where the mean size is within the margin. Agreement between methods doesn't show that they're right.", "quantities": [{"quantity": "the step's energy, in meV/Å, with its lowest ending and the chemical potentials midway", "methods_and_checks": ["Single points in VASP on PBEsol's structures, each stretched to the method's own bulk lattice, at 0 K and with no reconstruction. The slabs are about 18 Å thick, with 0.3 eV of smearing. Only 2 endings were tried, and others can lie lower. The A step alone had one with a further row of N added to its terraces or taken from them, so its edge can be unlike the other steps'. The method missed our check against 13 measured step energies: r²SCAN+rVV10 was within 20% on Cu, Ag, Pt and Pb, but far off on TiN(111) and Nb(110). Its dipoles were 28% and 76% under two measured ones."], "members": [{"member": "4.3 Å, on (113)", "note": "The energy is negative in r²SCAN+rVV10, PBEsol, RPBE and LDA, by which the unreconstructed terrace may be unstable against forming steps.", "r²SCAN+rVV10": -133.7, "PBEsol": -218.2, "RPBE": -190.7, "LDA": -227.0}, {"member": "6.9 Å, on (112)", "note": "The energy is negative in r²SCAN+rVV10, PBEsol, RPBE and LDA, by which the unreconstructed terrace may be unstable against forming steps.", "r²SCAN+rVV10": -196.3, "PBEsol": -277.0, "RPBE": -242.5, "LDA": -288.0}, {"member": "9.5 Å, on (335)", "note": "Of the first ending: The single points leave forces of up to 0.36 eV/Å in RPBE, so relaxing further in that method would change the energy more than usual. The energy is negative in r²SCAN+rVV10, PBEsol, RPBE and LDA, by which the unreconstructed terrace may be unstable against forming steps.", "r²SCAN+rVV10": -221.3, "PBEsol": -302.0, "RPBE": -264.4, "LDA": -314.3}, {"member": "12.0 Å, on (223)", "note": "Of the first ending: The single points leave forces of up to 0.39 eV/Å in r²SCAN+rVV10 and 0.38 eV/Å in RPBE, so relaxing further in those methods would change the energy more than usual. The energy is negative in r²SCAN+rVV10, PBEsol, RPBE and LDA, by which the unreconstructed terrace may be unstable against forming steps.", "r²SCAN+rVV10": -229.7, "PBEsol": -310.3, "RPBE": -271.8, "LDA": -322.7}], "agreement": {"margin": 3.0, "all methods": {"on_each_member's_sign": {"agree": 4, "disagree": 0}, "on_each_pair's_order": {"agree": 6, "disagree": 0}}, "PBEsol against r²SCAN+rVV10": {"on_each_member's_sign": {"agree": 4, "disagree": 0}, "on_each_pair's_order": {"agree": 6, "disagree": 0}, "mean_difference": -81.6, "mean_absolute_difference_as_percent_of_the_mean_size": 41.8, "mean_absolute_difference_in_changes_between_members_as_percent_of_their_mean_size": 3.7}, "RPBE against r²SCAN+rVV10": {"on_each_member's_sign": {"agree": 4, "disagree": 0}, "on_each_pair's_order": {"agree": 6, "disagree": 0}, "mean_difference": -47.1, "mean_absolute_difference_as_percent_of_the_mean_size": 24.1, "mean_absolute_difference_in_changes_between_members_as_percent_of_their_mean_size": 15.3}, "LDA against r²SCAN+rVV10": {"on_each_member's_sign": {"agree": 4, "disagree": 0}, "on_each_pair's_order": {"agree": 6, "disagree": 0}, "mean_difference": -92.8, "mean_absolute_difference_as_percent_of_the_mean_size": 47.5, "mean_absolute_difference_in_changes_between_members_as_percent_of_their_mean_size": 1.5}}}, {"quantity": "the step's dipole, in debye for each period, with its lowest ending and the chemical potentials midway", "methods_and_checks": ["Single points in VASP on PBEsol's structures, each stretched to the method's own bulk lattice, at 0 K and with no reconstruction. The slabs are about 18 Å thick, with 0.3 eV of smearing. Only 2 endings were tried, and others can lie lower. The A step alone had one with a further row of N added to its terraces or taken from them, so its edge can be unlike the other steps'. The method missed our check against 13 measured step energies: r²SCAN+rVV10 was within 20% on Cu, Ag, Pt and Pb, but far off on TiN(111) and Nb(110). Its dipoles were 28% and 76% under two measured ones."], "members": [{"member": "4.3 Å, on (113)", "note": "The energy is negative in r²SCAN+rVV10, PBEsol, RPBE and LDA, by which the unreconstructed terrace may be unstable against forming steps.", "r²SCAN+rVV10": 1.06, "PBEsol": 0.98, "RPBE": 0.998, "LDA": 0.964}, {"member": "6.9 Å, on (112)", "note": "The energy is negative in r²SCAN+rVV10, PBEsol, RPBE and LDA, by which the unreconstructed terrace may be unstable against forming steps.", "r²SCAN+rVV10": 1.071, "PBEsol": 0.981, "RPBE": 1.0, "LDA": 0.965}, {"member": "9.5 Å, on (335)", "note": "Of the first ending: The single points leave forces of up to 0.36 eV/Å in RPBE, so relaxing further in that method would change the energy more than usual. The energy is negative in r²SCAN+rVV10, PBEsol, RPBE and LDA, by which the unreconstructed terrace may be unstable against forming steps.", "PBEsol": 1.007, "RPBE": 1.027, "LDA": 0.989}, {"member": "12.0 Å, on (223)", "note": "Of the first ending: The single points leave forces of up to 0.39 eV/Å in r²SCAN+rVV10 and 0.38 eV/Å in RPBE, so relaxing further in those methods would change the energy more than usual. The energy is negative in r²SCAN+rVV10, PBEsol, RPBE and LDA, by which the unreconstructed terrace may be unstable against forming steps.", "r²SCAN+rVV10": 1.102, "PBEsol": 0.999, "RPBE": 1.023, "LDA": 0.98}], "agreement": {"margin": 0.02, "all methods": {"on_each_member's_sign": {"agree": 4, "disagree": 0}, "on_each_pair's_order": {"agree": 2, "disagree": 0, "too_close_to_tell": 4}}, "RPBE against PBEsol": {"on_each_member's_sign": {"agree": 4, "disagree": 0}, "on_each_pair's_order": {"agree": 2, "disagree": 0, "too_close_to_tell": 4}, "mean_difference": 0.0202, "mean_absolute_difference_as_percent_of_the_mean_size": 2.0, "mean_absolute_difference_in_changes_between_members_as_percent_of_their_mean_size": null}, "LDA against PBEsol": {"on_each_member's_sign": {"agree": 4, "disagree": 0}, "on_each_pair's_order": {"agree": 2, "disagree": 0, "too_close_to_tell": 4}, "mean_difference": -0.0172, "mean_absolute_difference_as_percent_of_the_mean_size": 1.7, "mean_absolute_difference_in_changes_between_members_as_percent_of_their_mean_size": null}, "r²SCAN+rVV10 against PBEsol": {"on_each_member's_sign": {"agree": 3, "disagree": 0}, "on_each_pair's_order": {"agree": 0, "disagree": 0, "too_close_to_tell": 3}, "mean_difference": 0.091, "mean_absolute_difference_as_percent_of_the_mean_size": 9.2, "mean_absolute_difference_in_changes_between_members_as_percent_of_their_mean_size": null}}}]}